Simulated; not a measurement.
{"material": "amorphous La₀.₆Hf₀.₄O₁.₇ on Si₃Ge", "family": "amorphous insulators on silicon, germanium and other cubic channels", "design": {"channel": "Si3Ge", "host": "La", "guest": "Hf", "share": 0.4, "nitrogen": 0}, "what": "one cell of amorphous La₀.₆Hf₀.₄O₁.₇", "formula": "Hf15La22O63", "method": "Quenched from the melt with the learned potential PET-MAD, which also gave the vibrations, and relaxed with its cell in r²SCAN (our DFT code). The gap with vibrations is from one snapshot, so its difference from the gap at rest is noisy. A gap is at Γ. It passes over one filled level for every 20 anions, and up to as many empty ones that are spread over fewer than ten atoms. The optical permittivity is from r²SCAN in VASP.", "check_against_measurements": {"summary": "This method failed its check, against internal photoemission from one group on 12 channels and photoemission from seven groups on silicon. Between channels, a change in the insulator's conduction edge over the channel's valence edge was 0.68 eV off (root mean square), where 0.5 was allowed and predicting no change gives 0.70. A change of insulator was 0.69 eV off for electrons, against 0.64, and 0.87 for holes, against 0.92. Without silica, both were about twice as far off as predicting no change. Against internal photoemission, the conduction edges of insulators other than silica lay 0.5 eV too low on silicon, on average, and 0.5 eV too high on germanium. Barriers for holes were 0.7 eV too high on average, and Al₂O₃'s and HfO₂'s on silicon 0.9 to 2.3 eV too high. Nine of the alloy channels weren't compared, SiGe among them. The channel's gap, which the barrier for electrons subtracts, is unchecked, as are the density, the permittivity and the bonds.", "properties": {}}, "caveats": ["By our own rule, a cell is partly crystallised if its cations' strongest Bragg peak is over half a perfect crystal's. Glassy ones have 0.15 to 0.4 of it, and some lie between.", "The hybrid's gaps of these glasses can miss those of real films by about 2 eV either way. Silica's is 9.9 eV against a measured 8.9 (Afanas'ev and Stesmans, 2000)."], "quench_ps": 13.8, "partly_crystallised": false, "density_g_cm3": 7.128, "optical_permittivity_zz": 4.096, "gap_ev": {"r2scan": 4.202, "hse06": 5.237, "dielectric_dependent_pbe0": 5.931, "dielectric_dependent_pbe0_with_vibrations": 5.697}, "cations": {"Hf": {"anions_around": 5.867, "median_bond_angstrom": 2.083}, "La": {"anions_around": 7.0, "median_bond_angstrom": 2.484}}, "largest_force_left_ev_angstrom": 0.034, "structure_from_learned_potential": {"lattice_angstrom": [[11.596, 0.0, 0.0], [0.0, 11.596, 0.0], [0.0, 0.0, 11.596]], "sites_fractional": [["O", 0.0337, 0.676, 0.7903], ["Hf", 0.2107, 0.199, 0.0683], ["La", 0.3926, 0.6869, 0.869], ["O", 0.4168, 0.4771, 0.9346], ["Hf", 0.2585, 0.6904, 0.1479], ["O", 0.253, 0.5012, 0.7348], ["O", 0.7655, 0.4621, 0.878], ["Hf", 0.6339, 0.2072, 0.7131], ["O", 0.2995, 0.8145, 0.5276], ["La", 0.2188, 0.2111, 0.4023], ["La", 0.6209, 0.1806, 0.0154], ["O", 0.5689, 0.6099, 0.7928], ["O", 0.5789, 0.3467, 0.8152], ["O", 0.2241, 0.5194, 0.1266], ["O", 0.1956, 0.0552, 0.536], ["La", 0.4025, 0.5118, 0.4973], ["O", 0.2549, 0.0813, 0.2149], ["O", 0.5157, 0.3919, 0.599], ["La", 0.3816, 0.3466, 0.7721], ["O", 0.5985, 0.1587, 0.2176], ["O", 0.248, 0.0603, 0.9495], ["Hf", 0.8804, 0.9978, 0.0409], ["O", 0.1898, 0.3085, 0.2043], ["O", 0.0295, 0.1338, 0.3559], ["O", 0.3236, 0.6931, 0.3187], ["O", 0.7499, 0.1292, 0.8195], ["O", 0.5917, 0.6578, 0.515], ["O", 0.664, 0.7775, 0.2855], ["O", 0.7708, 0.9032, 0.6883], ["La", 0.689, 0.0089, 0.3533], ["La", 0.8175, 0.471, 0.0867], ["La", 0.7166, 0.7773, 0.8655], ["O", 0.8315, 0.6771, 0.468], ["O", 0.5022, 0.4686, 0.3334], ["O", 0.7891, 0.6833, 0.6911], ["O", 0.5143, 0.1295, 0.8302], ["La", 0.1008, 0.8379, 0.9012], ["O", 0.2348, 0.8601, 0.1186], ["La", 0.0723, 0.465, 0.2641], ["O", 0.4187, 0.682, 0.0866], ["O", 0.602, 0.9031, 0.5073], ["O", 0.9344, 0.1212, 0.6329], ["O", 0.6661, 0.6378, 0.0125], ["La", 0.9056, 0.78, 0.2834], ["Hf", 0.4321, 0.1008, 0.2084], ["O", 0.1973, 0.5706, 0.4932], ["La", 0.4704, 0.8036, 0.4123], ["La", 0.405, 0.4216, 0.1462], ["Hf", 0.8724, 0.0222, 0.761], ["O", 0.4885, 0.9512, 0.2784], ["La", 0.1432, 0.151, 0.774], ["La", 0.8907, 0.2967, 0.5104], ["O", 0.9802, 0.4284, 0.9881], ["Hf", 0.4034, 0.0002, 0.8821], ["O", 0.329, 0.0637, 0.726], ["O", 0.089, 0.9457, 0.7153], ["La", 0.6951, 0.5808, 0.3464], ["La", 0.145, 0.5011, 0.9166], ["O", 0.0024, 0.8764, 0.0939], ["O", 0.8678, 0.5954, 0.2267], ["O", 0.5133, 0.8507, 0.8947], ["O", 0.6115, 0.391, 0.0722], ["La", 0.5926, 0.2832, 0.4023], ["Hf", 0.1257, 0.9639, 0.192], ["O", 0.4776, 0.0236, 0.0475], ["O", 0.6212, 0.157, 0.5541], ["Hf", 0.1391, 0.4378, 0.6028], ["O", 0.1016, 0.8854, 0.3415], ["La", 0.5593, 0.831, 0.111], ["Hf", 0.9559, 0.6663, 0.6393], ["O", 0.2975, 0.8567, 0.805], ["Hf", 0.5987, 0.4941, 0.9258], ["Hf", 0.9117, 0.1761, 0.2334], ["Hf", 0.177, 0.728, 0.4206], ["O", 0.8955, 0.8976, 0.887], ["O", 0.7356, 0.4223, 0.4623], ["O", 0.2087, 0.6837, 0.9689], ["O", 0.0495, 0.1097, 0.1137], ["Hf", 0.7291, 0.7964, 0.5517], ["O", 0.4093, 0.2193, 0.338], ["O", 0.7262, 0.9216, 0.0349], ["La", 0.8941, 0.3066, 0.8459], ["O", 0.8297, 0.8996, 0.448], ["O", 0.7939, 0.1869, 0.3655], ["O", 0.1011, 0.671, 0.2715], ["O", 0.9773, 0.1086, 0.8798], ["Hf", 0.2501, 0.9316, 0.6473], ["O", 0.0612, 0.3292, 0.721], ["O", 0.9137, 0.348, 0.2258], ["O", 0.773, 0.3142, 0.68], ["O", 0.8617, 0.9968, 0.2232], ["La", 0.6875, 0.5005, 0.6552], ["O", 0.0488, 0.7704, 0.536], ["O", 0.2818, 0.3423, 0.5662], ["La", 0.0064, 0.9857, 0.4982], ["O", 0.968, 0.5038, 0.6055], ["O", 0.078, 0.3624, 0.4496], ["O", 0.821, 0.1668, 0.0676], ["O", 0.2087, 0.2954, 0.9213], ["O", 0.3871, 0.2318, 0.085]]}, "structure_after_r2scan": {"lattice_angstrom": [[11.837, -0.042, 0.114], [-0.042, 11.757, 0.293], [0.114, 0.293, 11.293]], "sites_fractional": [["O", 0.033, 0.6665, 0.8178], ["Hf", 0.2176, 0.2001, 0.0677], ["La", 0.4006, 0.6888, 0.8712], ["O", 0.4287, 0.4872, 0.9495], ["Hf", 0.2566, 0.6981, 0.1466], ["O", 0.262, 0.4958, 0.7216], ["O", 0.775, 0.4739, 0.9122], ["Hf", 0.628, 0.2352, 0.7044], ["O", 0.2916, 0.7926, 0.5432], ["La", 0.2194, 0.1972, 0.4133], ["La", 0.6234, 0.1629, 0.001], ["O", 0.5798, 0.6056, 0.7864], ["O", 0.5946, 0.339, 0.8732], ["O", 0.2406, 0.5255, 0.1493], ["O", 0.1941, 0.0258, 0.5167], ["La", 0.3965, 0.4983, 0.5256], ["O", 0.2573, 0.0689, 0.2051], ["O", 0.5213, 0.3661, 0.6347], ["La", 0.3953, 0.3388, 0.8222], ["O", 0.5943, 0.1583, 0.2115], ["O", 0.2552, 0.0787, 0.932], ["Hf", 0.883, 0.0177, 0.0281], ["O", 0.2036, 0.3035, 0.2081], ["O", 0.05, 0.1093, 0.3371], ["O", 0.3171, 0.7223, 0.3169], ["O", 0.7442, 0.1346, 0.8076], ["O", 0.5391, 0.6268, 0.5017], ["O", 0.6465, 0.7795, 0.2749], ["O", 0.8379, 0.9139, 0.6417], ["La", 0.7003, 0.9991, 0.3088], ["La", 0.8265, 0.4368, 0.1157], ["La", 0.7051, 0.7848, 0.8488], ["O", 0.7804, 0.655, 0.4632], ["O", 0.4724, 0.446, 0.3491], ["O", 0.7959, 0.6931, 0.6895], ["O", 0.5038, 0.1437, 0.8159], ["La", 0.1025, 0.8351, 0.9121], ["O", 0.2073, 0.8609, 0.1067], ["La", 0.0946, 0.4594, 0.2815], ["O", 0.4122, 0.7061, 0.0797], ["O", 0.6223, 0.8921, 0.504], ["O", 0.9534, 0.137, 0.6253], ["O", 0.646, 0.6742, 0.0004], ["La", 0.914, 0.7628, 0.2578], ["Hf", 0.4293, 0.0964, 0.2058], ["O", 0.1962, 0.5519, 0.4767], ["La", 0.4666, 0.8079, 0.427], ["La", 0.4016, 0.4144, 0.1583], ["Hf", 0.8715, 0.0391, 0.7515], ["O", 0.4887, 0.951, 0.2777], ["La", 0.1479, 0.1591, 0.761], ["La", 0.8746, 0.2981, 0.4958], ["O", 0.9897, 0.4188, 0.0047], ["Hf", 0.4003, 0.005, 0.8664], ["O", 0.3317, 0.051, 0.7035], ["O", 0.0916, 0.946, 0.7224], ["La", 0.6557, 0.5824, 0.3145], ["La", 0.1413, 0.4991, 0.9144], ["O", 0.9937, 0.8872, 0.0833], ["O", 0.8435, 0.595, 0.2155], ["O", 0.5173, 0.8648, 0.8714], ["O", 0.6163, 0.4488, 0.1196], ["La", 0.5874, 0.273, 0.3903], ["Hf", 0.115, 0.9711, 0.1947], ["O", 0.4695, 0.0229, 0.0384], ["O", 0.6481, 0.1702, 0.553], ["Hf", 0.1352, 0.4246, 0.6126], ["O", 0.0937, 0.8698, 0.3399], ["La", 0.5539, 0.8413, 0.1003], ["Hf", 0.9624, 0.6627, 0.6663], ["O", 0.2948, 0.857, 0.8171], ["Hf", 0.6118, 0.5051, 0.9422], ["Hf", 0.9295, 0.1759, 0.2297], ["Hf", 0.1754, 0.7208, 0.4237], ["O", 0.8655, 0.9104, 0.8856], ["O", 0.7176, 0.4181, 0.4336], ["O", 0.2113, 0.6773, 0.9697], ["O", 0.058, 0.1187, 0.0992], ["Hf", 0.7577, 0.8057, 0.5336], ["O", 0.4056, 0.1989, 0.343], ["O", 0.7154, 0.9784, 0.057], ["La", 0.8864, 0.3148, 0.8553], ["O", 0.8472, 0.8807, 0.4063], ["O", 0.8046, 0.1676, 0.3578], ["O", 0.0971, 0.6634, 0.2718], ["O", 0.9692, 0.1091, 0.8769], ["Hf", 0.2446, 0.9206, 0.65], ["O", 0.0573, 0.3427, 0.7543], ["O", 0.9343, 0.3413, 0.2665], ["O", 0.7679, 0.341, 0.6794], ["O", 0.8815, 0.0069, 0.2122], ["La", 0.69, 0.5234, 0.6249], ["O", 0.047, 0.7584, 0.5463], ["O", 0.2464, 0.2927, 0.6091], ["La", 0.0016, 0.9755, 0.4984], ["O", 0.9747, 0.5102, 0.6163], ["O", 0.0751, 0.3475, 0.4651], ["O", 0.8343, 0.197, 0.0652], ["O", 0.2179, 0.3076, 0.9251], ["O", 0.3936, 0.2323, 0.0754]]}, "run_times": ["r²SCAN and HSE06 on the channel's crystal in our DFT code (8 atoms): 120 s on 16 vCPUs (Intel Xeon).", "melt, quench and vibrations of the glass with PET-MAD, 6 runs (100 atoms): 1,805 to 3,463 s each on 4 vCPUs (AMD EPYC).", "r²SCAN relaxation of the glass in our DFT code, 6 runs (100 atoms): 272 to 474 s each on 16 vCPUs (AMD EPYC, Intel Xeon).", "levels of the glass in our DFT code, once with HSE06 and twice with dielectric-dependent PBE0, 6 runs (100 atoms): 453 to 999 s each on 16 vCPUs (AMD EPYC, Intel Xeon).", "melt and quench of the insulator on the channel with PET-MAD, 10 runs (212 atoms): 571 to 1,368 s each on 16 vCPUs (AMD EPYC, Intel Xeon).", "r²SCAN relaxation of the stack in our DFT code, 10 runs (212 atoms): 209 to 742 s each on 16 vCPUs (AMD EPYC, Intel Xeon)."]}